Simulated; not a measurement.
{"formula": "Ba2RhPd3Bi4", "space_group": "P-4m2", "property": "Bader charges", "method": {"name": "r²SCAN+rVV10, with Bader's analysis of the density", "program": "our DFT code", "known_error": "In our tests on over 100 crystals, our DFT code's and VASP's mean charges of an element differed by 0.01 e in the median, and by about 0.3 e at most, in perchlorates, where our DFT code's match a calculation with all the electrons."}, "notes": ["Sites are numbered by element in the order of the structure's list, and are given only where an element's atoms differ by 0.05 e or more.", "A Bader charge is not an oxidation state: in a salt it's usually smaller, and in an alloy it also counts how the atoms share the space.", "Our own script averages the atoms' charges, and gives any maximum of the density on a bond between two like atoms of a non-metal or metalloid to those atoms.", "Electrons between the atoms, as in an electride, count as an atom's unless the density has a maximum there.", "The values leave out spin–orbit coupling."], "structure": {"cell": {"a": 4.867, "c": 10.883}, "sites": [["Ba", "2g", 0, 0.5, 0.2429], ["Rh", "1a", 0, 0, 0], ["Pd", "1b", 0.5, 0.5, 0], ["Pd", "2g", 0, 0.5, 0.6282], ["Bi", "1c", 0.5, 0.5, 0.5], ["Bi", "1d", 0, 0, 0.5], ["Bi", "2g", 0, 0.5, 0.8823]], "relaxed_in": "r²SCAN+rVV10", "starting_structure": "a calculated one from the Alexandria database"}, "values": {"mean_charges_e": {"Ba": 1.29, "Rh": -0.61, "Pd": -0.63, "Bi": -0.02}, "charges_of_unlike_sites_e": {"Pd1": -0.55, "Pd2": -0.68}, "mean_basin_volumes_Å3": {"Ba": 26.9, "Rh": 23.2, "Pd": 23.2, "Bi": 27.8}}, "ground_state": {"method": "r²SCAN+rVV10", "program": "our DFT code", "energy_above_hull_meV_per_atom": 19, "magnetic_order": "none"}, "run_times": {"this_property": ["Our DFT code, r²SCAN+rVV10 single point with Bader charges (10 atoms, 384 k-points): 51 s on 4 vCPUs (AMD EPYC)."]}}